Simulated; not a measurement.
{"formula": "BaAu2SnSe3S", "space_group": "P1", "property": "electronic permittivity and Born charges", "method": {"name": "HSE06 perturbation theory, with the ions held, on the structure from r²SCAN+rVV10", "program": "dft", "known_error": "In our tests of HSE06 on 19 crystals without moments, the electronic permittivity was typically 2% from the measured one, and at worst 35% too low."}, "notes": ["The indices and the reflectance, at normal incidence, hold well below the gap and above the vibrations, and the polarisability is by Clausius and Mossotti's relation. A single permittivity is a mean over directions, and the single index and the reflectance follow from the mean electronic permittivity. The principal indices are listed lowest first, and the birefringence is their spread.", "Tensors have x along a and y in the plane of a and b, and a Born tensor is that of the atom at its site's listed position, with a row for each direction of the field. An element's sites are numbered in the structure's order.", "The structure's stability wasn't tested in HSE06.", "The values leave out spin–orbit coupling."], "caution": "Some of these results are doubtful; see the notes after them.", "structure": {"cell": {"a": 6.632, "b": 6.685, "c": 6.706, "alpha": 103.27, "beta": 119.15, "gamma": 106.07}, "sites": [["Ba", "1a", 0, 0, 0], ["Au", "1a", 0.4979, 0.6773, 0.1761], ["Au", "1a", 0.5022, 0.3133, 0.837], ["Sn", "1a", 0.9932, 0.4906, 0.4942], ["Se", "1a", 0.0248, 0.4917, 0.8902], ["Se", "1a", 0.3996, 0.4912, 0.5414], ["Se", "1a", 0.9714, 0.8594, 0.4651], ["S", "1a", 0.6154, 0.1457, 0.1185]], "relaxed_in": "r²SCAN+rVV10", "starting_structure": "a calculated one from the Open Quantum Materials Database"}, "values": {"electronic_permittivity": 6.65, "refractive_index": 2.58, "principal_refractive_indices": [2.402, 2.561, 2.759], "birefringence": 0.357, "reflectance_below_the_gap": 0.195, "electronic_polarisability_Å3_per_formula_unit": 35.0, "electronic_permittivity_tensor": [[6.66, 0.05, 0.73], [0.05, 6.43, -0.52], [0.73, -0.52, 6.85]], "born_charges_e": [{"site": "Ba", "mean": 2.89, "tensor": [[2.9, 0.07, -0.42], [0.04, 3.06, 0.3], [-0.42, 0.31, 2.71]]}, {"site": "Au1", "mean": 0.46, "tensor": [[0.58, 0.21, 0.45], [0.21, 0.32, -0.02], [0.42, -0.03, 0.48]]}, {"site": "Au2", "mean": 0.5, "tensor": [[0.25, 0.13, 0.17], [0.1, 0.7, -0.39], [0.19, -0.35, 0.54]]}, {"site": "Sn", "mean": 2.94, "tensor": [[2.88, -0.55, 0.19], [-0.58, 2.55, -0.33], [0.23, -0.27, 3.4]]}, {"site": "Se1", "mean": -1.63, "tensor": [[-1.44, 0.18, -0.13], [0.02, -1.72, 0.4], [0.27, 0.31, -1.72]]}, {"site": "Se2", "mean": -1.65, "tensor": [[-1.89, -0.13, 0.07], [0.04, -1.37, -0.1], [-0.39, -0.08, -1.68]]}, {"site": "Se3", "mean": -1.63, "tensor": [[-1.4, 0.21, 0.12], [0.05, -1.83, 0.14], [-0.02, 0.52, -1.66]]}, {"site": "S", "mean": -1.88, "tensor": [[-1.87, -0.13, -0.45], [0.12, -1.71, 0], [-0.29, -0.41, -2.06]]}]}, "ground_state": {"method": "r²SCAN+rVV10", "program": "dft", "energy_above_hull_meV_per_atom": 27, "magnetic_order": "none"}, "notes_on_the_results": {"notes": ["Where the gap without exact exchange is narrow or closed, as it is here, HSE06's electronic permittivity can be far off.", "The remaining notes are on the crystal's structure and ground state.", "At its size, the gap in r²SCAN+rVV10 is typically 20 to 40% too narrow, by our tests, and can be under half the real one."]}, "run_times": {"this_property": ["HSE06 single point (8 atoms, 48 k-points): 23 s on 16 vCPUs (AMD EPYC).", "HSE06 DFPT permittivity and Born charges with their ground state (8 atoms, 48 k-points, 288-point k-mesh for the field's response in a reduced basis, 896-point k-mesh for the sum of the electric susceptibility, 2×2×2 k-mesh for the exact exchange in that response): 1.7 h on 32 vCPUs (Intel Xeon).", "Together these used 55 vCPU-hours."]}}